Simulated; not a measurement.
{"formula": "SrPtP2", "space_group": "P2/m", "property": "orbital make-up of the electronic states", "method": {"name": "r²SCAN, with Löwdin's projections of the states", "program": "our DFT code", "known_error": "In our tests on 61 crystals, our DFT code and VASP agreed within 0.05 eV on a centre and 1 point on a share nine times in ten, but another choice of orbitals often changes a share by 10 to 60% of itself, and typically moves a centre by 0.1 eV, or by 0.3 for an early metal's d and 0.7 for a metal's p."}, "notes": ["Our DFT code projects the states on free atoms' orbitals, made orthogonal by Löwdin's method, and our own script averages over energy, so counts and shares are approximate.", "A shell's centre is the mean energy of the middle 80% of its filled states, over all its element's atoms, and its marks are the means around their 10% and 90% points. Its count includes its share of the bonds, so a formally empty shell has one too.", "Energies are from the Fermi level, and states are counted down to −12 eV, or −17 for P 3p. A shell may have gaps between its marks, so its centre is a mean and needn't be a level. Weight in a distant band can pull a mark far out, and the centre too.", "Densities of states are of both spins, and are converged to about 5%, except beside narrow peaks and in dips. Those at the Fermi level are averaged over about 0.1 eV, so beside a steep edge they take in its tail.", "The rest of the states lies in shells that aren't named, such as most elements' outer s, or in no orbital, as between the atoms. Most metals' empty p shells aren't projected on, so their neighbours' counts and shares take in part of that weight.", "The empty d shell of Sr is projected on for the shares, and not for the counts.", "The d shell of Sr is wide enough to take in part of the neighbours' states, so its weight at the Fermi level can be too high.", "These states are calculated without spin–orbit coupling, which would split Pt 5d."], "structure": {"cell": {"a": 4.572, "b": 3.893, "c": 4.917, "beta": 96.66}, "sites": [["Sr", "1a", 0, 0, 0], ["Pt", "1g", 0.5, 0, 0.5], ["P", "2n", 0.2315, 0.5, 0.6071]], "relaxed_in": "r²SCAN", "starting_structure": "a calculated one from the Alexandria database"}, "values": {"filled_shells": {"Pt 5d": {"electrons_per_atom": 8.9, "centre_eV": -4.2, "lower_mark_eV": -6.4, "upper_mark_eV": -2.5}, "P 3p": {"electrons_per_atom": 3.9, "centre_eV": -4.1, "lower_mark_eV": -7.9, "upper_mark_eV": -1.2}}, "states_at_the_fermi_level_per_eV_per_atom": 0.08, "mean_states_per_eV_per_atom_in_ranges_from_the_fermi_level": {"−1.5 to 0 eV": 0.31, "−0.3 to 0 eV": 0.062, "0 to 0.3 eV": 0.098, "0 to 1.5 eV": 0.28}, "shares_at_the_fermi_level_percent": {"P 3p": 34, "Sr 4d": 26, "Pt 5d": 11, "the rest": 29}, "states_at_the_fermi_level_per_eV_per_atom_of_its_element": {"Sr 4d": 0.085, "Pt 5d": 0.035, "P 3p": 0.054}}, "ground_state": {"method": "r²SCAN", "program": "our DFT code", "energy_above_hull_meV_per_atom": 48, "magnetic_order": "none"}, "notes_on_the_results": {"notes": ["Within 1.5 eV of the Fermi level the density of states, per eV and atom and averaged over about 0.1 eV, is highest (0.59) at −1.05 eV. It stays above half of that from −1.58 to −0.78 eV, which reaches beyond those 1.5 eV. Within 1.5 eV of the Fermi level it is lowest (0.060) at −0.20 eV."]}, "run_times": {"this_property": ["Our DFT code, r²SCAN single point with density of states, 2 runs (4 atoms, 504 k-points, 3,570-point k-mesh for the density of states): 14 to 19 s each on 16 vCPUs (AMD EPYC).", "Of these, the runs added for the analysis of the shells (methods run: r²SCAN) used 5.1 vCPU-minutes.", "Of these, the runs added for the analysis of the Fermi level (methods run: r²SCAN) used 3.7 vCPU-minutes.", "A calculation may also rest on runs that weren't added for it."]}}